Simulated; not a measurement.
{"series": "Ions by the loss of Me from GeMe2X, in the gas", "what_changes": "the ligand X", "about": "These values are gathered from the members' own records, and the series may have further members that aren't given here. A pair of members is compared in the methods that have both. The methods disagree on it if two put it in opposite orders, each by more than any stated margin, and it's otherwise too close to tell if one is within that margin. Signs are counted likewise. A percentage is null where the mean size is within the margin. Agreement between methods doesn't show that they're right.", "quantities": [{"quantity": "the threshold at 0 K of dissociative attachment, with the electron on what is lost, in eV", "methods_and_checks": ["A threshold is the least energy that an electron has to bring for the parts at rest, with no barrier or resonance calculated, and a negative one means that the step gives out energy. Single points in PySCF, in a triple-zeta basis with diffuse functions (quadruple zeta for CCSD(T)), on ωB97X-D3(BJ) structures, with a shared spin–orbit shift and, unless the value is vertical, zero-point energy. A member may never have been made. Each ion has the lowest form that any start reached. Other isomers weren't searched for, and may lie lower. Thresholds of attachment aren't checked against measurements."], "members": [{"member": "e⁻ + GeHMe2 → GeHMe + CH3⁻ (X = H)", "ωB97M-V": 2.02, "PBE0-D3(BJ)": 2.26, "r²SCAN-D4": 2.26, "B2GP-PLYP-D3(BJ)": 2.17, "CCSD(T)": 2.06}, {"member": "e⁻ + GeMe3 → GeMe2 + CH3⁻ (X = Me)", "note": "GeMe2 keeps 1 imaginary mode, of up to 65i cm⁻¹, which pushing the atoms that way didn't remove.", "ωB97M-V": 1.95, "PBE0-D3(BJ)": 2.2, "r²SCAN-D4": 2.19, "B2GP-PLYP-D3(BJ)": 2.1, "CCSD(T)": 2.0}, {"member": "e⁻ + GeMe2Et → GeMeEt + CH3⁻ (X = Et)", "ωB97M-V": 1.96, "PBE0-D3(BJ)": 2.2, "r²SCAN-D4": 2.19, "B2GP-PLYP-D3(BJ)": 2.1, "CCSD(T)": 2.01}, {"member": "e⁻ + GeMe2(iPr) → GeMe(iPr) + CH3⁻ (X = iPr, isopropyl)", "ωB97M-V": 2.01, "PBE0-D3(BJ)": 2.23, "r²SCAN-D4": 2.23, "B2GP-PLYP-D3(BJ)": 2.14, "CCSD(T)": 2.05}, {"member": "e⁻ + GeMe2(tBu) → GeMe(tBu) + CH3⁻ (X = tBu, tert-butyl)", "ωB97M-V": 2.04, "PBE0-D3(BJ)": 2.26, "r²SCAN-D4": 2.26, "B2GP-PLYP-D3(BJ)": 2.17, "CCSD(T)": 2.09}, {"member": "e⁻ + GeMe2(CF3) → GeMe(CF3) + CH3⁻ (X = CF3, trifluoromethyl)", "ωB97M-V": 1.95, "PBE0-D3(BJ)": 2.19, "r²SCAN-D4": 2.19, "B2GP-PLYP-D3(BJ)": 2.09, "CCSD(T)": 2.0}, {"member": "e⁻ + GeMe2(vinyl) → GeMe(vinyl) + CH3⁻ (X = vinyl, vinyl)", "ωB97M-V": 1.89, "PBE0-D3(BJ)": 2.14, "r²SCAN-D4": 2.14, "B2GP-PLYP-D3(BJ)": 2.01, "CCSD(T)": 1.95}, {"member": "e⁻ + GeMe2(SiH3) → GeMe(SiH3) + CH3⁻ (X = SiH3, silyl)", "ωB97M-V": 2.15, "PBE0-D3(BJ)": 2.38, "r²SCAN-D4": 2.39, "B2GP-PLYP-D3(BJ)": 2.3, "CCSD(T)": 2.2}, {"member": "e⁻ + GeMe2F → GeMeF + CH3⁻ (X = F)", "ωB97M-V": 1.53, "PBE0-D3(BJ)": 1.78, "r²SCAN-D4": 1.77, "B2GP-PLYP-D3(BJ)": 1.68, "CCSD(T)": 1.57}, {"member": "e⁻ + GeMe2Cl → GeMeCl + CH3⁻ (X = Cl)", "ωB97M-V": 1.61, "PBE0-D3(BJ)": 1.84, "r²SCAN-D4": 1.83, "B2GP-PLYP-D3(BJ)": 1.75, "CCSD(T)": 1.65}, {"member": "e⁻ + GeMe2Br → GeMeBr + CH3⁻ (X = Br)", "ωB97M-V": 1.62, "PBE0-D3(BJ)": 1.85, "r²SCAN-D4": 1.83, "B2GP-PLYP-D3(BJ)": 1.75, "CCSD(T)": 1.65}, {"member": "e⁻ + GeMe2I → GeMeI + CH3⁻ (X = I)", "ωB97M-V": 1.67, "PBE0-D3(BJ)": 1.87, "r²SCAN-D4": 1.86, "B2GP-PLYP-D3(BJ)": 1.78, "CCSD(T)": 1.69}, {"member": "e⁻ + GeMe2(NH2) → GeMe(NH2) + CH3⁻ (X = NH2, amido)", "ωB97M-V": 1.38, "PBE0-D3(BJ)": 1.62, "r²SCAN-D4": 1.59, "B2GP-PLYP-D3(BJ)": 1.51, "CCSD(T)": 1.41}, {"member": "e⁻ + GeMe2(NMe2) → GeMe(NMe2) + CH3⁻ (X = NMe2, dimethylamido)", "ωB97M-V": 1.38, "PBE0-D3(BJ)": 1.6, "r²SCAN-D4": 1.56, "B2GP-PLYP-D3(BJ)": 1.47, "CCSD(T)": 1.38}, {"member": "e⁻ + GeMe2(OMe) → GeMe(OMe) + CH3⁻ (X = OMe, methoxo)", "ωB97M-V": 1.43, "PBE0-D3(BJ)": 1.67, "r²SCAN-D4": 1.64, "B2GP-PLYP-D3(BJ)": 1.55, "CCSD(T)": 1.47}], "agreement": {"margin": 0.05, "all methods": {"on_each_member's_sign": {"agree": 15, "disagree": 0}, "on_each_pair's_order": {"agree": 86, "disagree": 0, "too_close_to_tell": 19}}, "PBE0-D3(BJ) against ωB97M-V": {"on_each_member's_sign": {"agree": 15, "disagree": 0}, "on_each_pair's_order": {"agree": 89, "disagree": 0, "too_close_to_tell": 16}, "mean_difference": 0.233, "mean_absolute_difference_as_percent_of_the_mean_size": 13.2, "mean_absolute_difference_in_changes_between_members_as_percent_of_their_mean_size": 5.1}, "r²SCAN-D4 against ωB97M-V": {"on_each_member's_sign": {"agree": 15, "disagree": 0}, "on_each_pair's_order": {"agree": 87, "disagree": 0, "too_close_to_tell": 18}, "mean_difference": 0.223, "mean_absolute_difference_as_percent_of_the_mean_size": 12.6, "mean_absolute_difference_in_changes_between_members_as_percent_of_their_mean_size": 7.4}, "B2GP-PLYP-D3(BJ) against ωB97M-V": {"on_each_member's_sign": {"agree": 15, "disagree": 0}, "on_each_pair's_order": {"agree": 90, "disagree": 0, "too_close_to_tell": 15}, "mean_difference": 0.132, "mean_absolute_difference_as_percent_of_the_mean_size": 7.4, "mean_absolute_difference_in_changes_between_members_as_percent_of_their_mean_size": 6.1}, "CCSD(T) against ωB97M-V": {"on_each_member's_sign": {"agree": 15, "disagree": 0}, "on_each_pair's_order": {"agree": 87, "disagree": 0, "too_close_to_tell": 18}, "mean_difference": 0.0393, "mean_absolute_difference_as_percent_of_the_mean_size": 2.2, "mean_absolute_difference_in_changes_between_members_as_percent_of_their_mean_size": 5.1}}}, {"quantity": "the threshold at 0 K of dissociative ionisation, in eV", "methods_and_checks": ["A threshold is the least energy that an electron has to bring for the parts at rest, with no barrier or resonance calculated, and a negative one means that the step gives out energy. Single points in PySCF, in a triple-zeta basis with diffuse functions (quadruple zeta for CCSD(T)), on ωB97X-D3(BJ) structures, with a shared spin–orbit shift and, unless the value is vertical, zero-point energy. A member may never have been made. Each ion has the lowest form that any start reached. Other isomers weren't searched for, and may lie lower. The check that follows covers only the members that are marked as within it. On 16 measured thresholds of dissociative ionisation (of halomethanes, three hydrides and three carbonyls), ωB97M-V is off by a mean of 0.25 eV (2.1%), which passes the limit of 3% that was set beforehand, as do its trends."], "members": [{"member": "e⁻ + GeHMe2 → GeHMe⁺ (rearranged) + CH3 + 2 e⁻ (X = H)", "note": "GeHMe⁺ has 1 stretched or broken Ge–H bond (2.23 Å) and 1 new C–H contact at a bonding distance (1.11 Å). So this value isn't comparable with an intact ion's.", "ωB97M-V": 10.21, "PBE0-D3(BJ)": 10.36, "r²SCAN-D4": 10.41, "B2GP-PLYP-D3(BJ)": 10.3, "CCSD(T)": 10.43}, {"member": "e⁻ + GeMe3 → GeMe2⁺ + CH3 + 2 e⁻ (X = Me)", "ωB97M-V": 9.85, "PBE0-D3(BJ)": 9.86, "r²SCAN-D4": 9.78, "B2GP-PLYP-D3(BJ)": 9.85, "CCSD(T)": 10.01}, {"member": "e⁻ + GeMe2Et → GeMeEt⁺ + CH3 + 2 e⁻ (X = Et)", "ωB97M-V": 9.71, "PBE0-D3(BJ)": 9.7, "r²SCAN-D4": 9.62, "B2GP-PLYP-D3(BJ)": 9.7, "CCSD(T)": 9.88}, {"member": "e⁻ + GeMe2(iPr) → GeMe(iPr)⁺ + CH3 + 2 e⁻ (X = iPr, isopropyl)", "ωB97M-V": 9.59, "PBE0-D3(BJ)": 9.55, "r²SCAN-D4": 9.47, "B2GP-PLYP-D3(BJ)": 9.59, "CCSD(T)": 9.76}, {"member": "e⁻ + GeMe2(tBu) → GeMe(tBu)⁺ + CH3 + 2 e⁻ (X = tBu, tert-butyl)", "ωB97M-V": 9.49, "PBE0-D3(BJ)": 9.43, "r²SCAN-D4": 9.34, "B2GP-PLYP-D3(BJ)": 9.48, "CCSD(T)": 9.67}, {"member": "e⁻ + GeMe2(CF3) → GeMe(CF3)⁺ + CH3 + 2 e⁻ (X = CF3, trifluoromethyl)", "ωB97M-V": 10.87, "PBE0-D3(BJ)": 10.81, "r²SCAN-D4": 10.72, "B2GP-PLYP-D3(BJ)": 10.9, "CCSD(T)": 11.05}, {"member": "e⁻ + GeMe2(vinyl) → GeMe(vinyl)⁺ + CH3 + 2 e⁻ (X = vinyl, vinyl)", "ωB97M-V": 9.78, "PBE0-D3(BJ)": 9.78, "r²SCAN-D4": 9.71, "B2GP-PLYP-D3(BJ)": 9.75, "CCSD(T)": 9.95}, {"member": "e⁻ + GeMe2(SiH3) → GeMe(SiH3)⁺ + CH3 + 2 e⁻ (X = SiH3, silyl)", "ωB97M-V": 9.87, "PBE0-D3(BJ)": 9.92, "r²SCAN-D4": 9.86, "B2GP-PLYP-D3(BJ)": 9.87, "CCSD(T)": 10.03}, {"member": "e⁻ + GeMe2F → GeMeF⁺ + CH3 + 2 e⁻ (X = F)", "ωB97M-V": 10.6, "PBE0-D3(BJ)": 10.63, "r²SCAN-D4": 10.52, "B2GP-PLYP-D3(BJ)": 10.61, "CCSD(T)": 10.73}, {"member": "e⁻ + GeMe2Cl → GeMeCl⁺ + CH3 + 2 e⁻ (X = Cl)", "ωB97M-V": 10.44, "PBE0-D3(BJ)": 10.44, "r²SCAN-D4": 10.33, "B2GP-PLYP-D3(BJ)": 10.44, "CCSD(T)": 10.56}, {"member": "e⁻ + GeMe2Br → GeMeBr⁺ + CH3 + 2 e⁻ (X = Br)", "ωB97M-V": 10.34, "PBE0-D3(BJ)": 10.31, "r²SCAN-D4": 10.2, "B2GP-PLYP-D3(BJ)": 10.31, "CCSD(T)": 10.43}, {"member": "e⁻ + GeMe2I → GeMeI⁺ + CH3 + 2 e⁻ (X = I)", "ωB97M-V": 10.17, "PBE0-D3(BJ)": 10.12, "r²SCAN-D4": 10.0, "B2GP-PLYP-D3(BJ)": 10.1, "CCSD(T)": 10.21}, {"member": "e⁻ + GeMe2(NH2) → GeMe(NH2)⁺ + CH3 + 2 e⁻ (X = NH2, amido)", "ωB97M-V": 9.6, "PBE0-D3(BJ)": 9.6, "r²SCAN-D4": 9.5, "B2GP-PLYP-D3(BJ)": 9.57, "CCSD(T)": 9.69}, {"member": "e⁻ + GeMe2(NMe2) → GeMe(NMe2)⁺ + CH3 + 2 e⁻ (X = NMe2, dimethylamido)", "ωB97M-V": 9.29, "PBE0-D3(BJ)": 9.25, "r²SCAN-D4": 9.13, "B2GP-PLYP-D3(BJ)": 9.19, "CCSD(T)": 9.31}, {"member": "e⁻ + GeMe2(OMe) → GeMe(OMe)⁺ + CH3 + 2 e⁻ (X = OMe, methoxo)", "ωB97M-V": 9.73, "PBE0-D3(BJ)": 9.72, "r²SCAN-D4": 9.58, "B2GP-PLYP-D3(BJ)": 9.67, "CCSD(T)": 9.83}], "agreement": {"margin": 0.05, "all methods": {"on_each_member's_sign": {"agree": 15, "disagree": 0}, "on_each_pair's_order": {"agree": 96, "disagree": 2, "too_close_to_tell": 7}}, "PBE0-D3(BJ) against ωB97M-V": {"on_each_member's_sign": {"agree": 15, "disagree": 0}, "on_each_pair's_order": {"agree": 99, "disagree": 0, "too_close_to_tell": 6}, "mean_difference": -0.004, "mean_absolute_difference_as_percent_of_the_mean_size": 0.4, "mean_absolute_difference_in_changes_between_members_as_percent_of_their_mean_size": 10.7}, "r²SCAN-D4 against ωB97M-V": {"on_each_member's_sign": {"agree": 15, "disagree": 0}, "on_each_pair's_order": {"agree": 98, "disagree": 2, "too_close_to_tell": 5}, "mean_difference": -0.0913, "mean_absolute_difference_as_percent_of_the_mean_size": 1.2, "mean_absolute_difference_in_changes_between_members_as_percent_of_their_mean_size": 16.6}, "B2GP-PLYP-D3(BJ) against ωB97M-V": {"on_each_member's_sign": {"agree": 15, "disagree": 0}, "on_each_pair's_order": {"agree": 98, "disagree": 0, "too_close_to_tell": 7}, "mean_difference": -0.014, "mean_absolute_difference_as_percent_of_the_mean_size": 0.3, "mean_absolute_difference_in_changes_between_members_as_percent_of_their_mean_size": 9.3}, "CCSD(T) against ωB97M-V": {"on_each_member's_sign": {"agree": 15, "disagree": 0}, "on_each_pair's_order": {"agree": 98, "disagree": 0, "too_close_to_tell": 7}, "mean_difference": 0.133, "mean_absolute_difference_as_percent_of_the_mean_size": 1.3, "mean_absolute_difference_in_changes_between_members_as_percent_of_their_mean_size": 12.2}}}, {"quantity": "the threshold at 0 K of dissociative attachment, with the electron on what remains, in eV", "methods_and_checks": ["A threshold is the least energy that an electron has to bring for the parts at rest, with no barrier or resonance calculated, and a negative one means that the step gives out energy. Single points in PySCF, in a triple-zeta basis with diffuse functions (quadruple zeta for CCSD(T)), on ωB97X-D3(BJ) structures, with a shared spin–orbit shift and, unless the value is vertical, zero-point energy. A member may never have been made. Each ion has the lowest form that any start reached. Other isomers weren't searched for, and may lie lower. Thresholds of attachment aren't checked against measurements."], "members": [{"member": "e⁻ + GeHMe2 → GeHMe⁻ + CH3 (X = H)", "ωB97M-V": 1.37, "PBE0-D3(BJ)": 1.36, "r²SCAN-D4": 1.18, "B2GP-PLYP-D3(BJ)": 1.39, "CCSD(T)": 1.35}, {"member": "e⁻ + GeMe3 → GeMe2⁻ + CH3 (X = Me)", "ωB97M-V": 1.54, "PBE0-D3(BJ)": 1.55, "r²SCAN-D4": 1.37, "B2GP-PLYP-D3(BJ)": 1.55, "CCSD(T)": 1.52}, {"member": "e⁻ + GeMe2Et → GeMeEt⁻ + CH3 (X = Et)", "ωB97M-V": 1.5, "PBE0-D3(BJ)": 1.5, "r²SCAN-D4": 1.31, "B2GP-PLYP-D3(BJ)": 1.5, "CCSD(T)": 1.47}, {"member": "e⁻ + GeMe2(iPr) → GeMe(iPr)⁻ + CH3 (X = iPr, isopropyl)", "ωB97M-V": 1.46, "PBE0-D3(BJ)": 1.45, "r²SCAN-D4": 1.27, "B2GP-PLYP-D3(BJ)": 1.46, "CCSD(T)": 1.43}, {"member": "e⁻ + GeMe2(tBu) → GeMe(tBu)⁻ + CH3 (X = tBu, tert-butyl)", "ωB97M-V": 1.43, "PBE0-D3(BJ)": 1.42, "r²SCAN-D4": 1.23, "B2GP-PLYP-D3(BJ)": 1.42, "CCSD(T)": 1.4}, {"member": "e⁻ + GeMe2(CF3) → GeMe(CF3)⁻ + CH3 (X = CF3, trifluoromethyl)", "ωB97M-V": 0.66, "PBE0-D3(BJ)": 0.7, "r²SCAN-D4": 0.52, "B2GP-PLYP-D3(BJ)": 0.67, "CCSD(T)": 0.64}, {"member": "e⁻ + GeMe2(vinyl) → GeMe(vinyl)⁻ + CH3 (X = vinyl, vinyl)", "ωB97M-V": 1.25, "PBE0-D3(BJ)": 1.24, "r²SCAN-D4": 1.04, "B2GP-PLYP-D3(BJ)": 1.25, "CCSD(T)": 1.23}, {"member": "e⁻ + GeMe2(SiH3) → GeMe(SiH3)⁻ + CH3 (X = SiH3, silyl)", "ωB97M-V": 0.95, "PBE0-D3(BJ)": 0.95, "r²SCAN-D4": 0.77, "B2GP-PLYP-D3(BJ)": 0.99, "CCSD(T)": 0.94}, {"member": "e⁻ + GeMe2F → GeMeF⁻ + CH3 (X = F)", "ωB97M-V": 1.0, "PBE0-D3(BJ)": 1.01, "r²SCAN-D4": 0.87, "B2GP-PLYP-D3(BJ)": 1.02, "CCSD(T)": 1.0}, {"member": "e⁻ + GeMe2Cl → GeMeCl⁻ + CH3 (X = Cl)", "ωB97M-V": 0.69, "PBE0-D3(BJ)": 0.72, "r²SCAN-D4": 0.57, "B2GP-PLYP-D3(BJ)": 0.71, "CCSD(T)": 0.69}, {"member": "e⁻ + GeMe2Br → GeMeBr⁻ + CH3 (X = Br)", "ωB97M-V": 0.59, "PBE0-D3(BJ)": 0.62, "r²SCAN-D4": 0.47, "B2GP-PLYP-D3(BJ)": 0.61, "CCSD(T)": 0.57}, {"member": "e⁻ + GeMe2I → GeMeI⁻ + CH3 (X = I)", "ωB97M-V": 0.45, "PBE0-D3(BJ)": 0.49, "r²SCAN-D4": 0.34, "B2GP-PLYP-D3(BJ)": 0.49, "CCSD(T)": 0.44}, {"member": "e⁻ + GeMe2(NH2) → GeMe(NH2)⁻ + CH3 (X = NH2, amido)", "ωB97M-V": 1.53, "PBE0-D3(BJ)": 1.53, "r²SCAN-D4": 1.37, "B2GP-PLYP-D3(BJ)": 1.54, "CCSD(T)": 1.49}, {"member": "e⁻ + GeMe2(NMe2) → GeMe(NMe2)⁻ + CH3 (X = NMe2, dimethylamido)", "ωB97M-V": 1.39, "PBE0-D3(BJ)": 1.39, "r²SCAN-D4": 1.23, "B2GP-PLYP-D3(BJ)": 1.4, "CCSD(T)": 1.36}, {"member": "e⁻ + GeMe2(OMe) → GeMe(OMe)⁻ + CH3 (X = OMe, methoxo)", "ωB97M-V": 1.16, "PBE0-D3(BJ)": 1.16, "r²SCAN-D4": 1.0, "B2GP-PLYP-D3(BJ)": 1.17, "CCSD(T)": 1.15}], "agreement": {"margin": 0.05, "all methods": {"on_each_member's_sign": {"agree": 15, "disagree": 0}, "on_each_pair's_order": {"agree": 92, "disagree": 0, "too_close_to_tell": 13}}, "PBE0-D3(BJ) against ωB97M-V": {"on_each_member's_sign": {"agree": 15, "disagree": 0}, "on_each_pair's_order": {"agree": 96, "disagree": 0, "too_close_to_tell": 9}, "mean_difference": 0.008, "mean_absolute_difference_as_percent_of_the_mean_size": 1.2, "mean_absolute_difference_in_changes_between_members_as_percent_of_their_mean_size": 4.6}, "r²SCAN-D4 against ωB97M-V": {"on_each_member's_sign": {"agree": 15, "disagree": 0}, "on_each_pair's_order": {"agree": 92, "disagree": 0, "too_close_to_tell": 13}, "mean_difference": -0.162, "mean_absolute_difference_as_percent_of_the_mean_size": 14.3, "mean_absolute_difference_in_changes_between_members_as_percent_of_their_mean_size": 8.6}, "B2GP-PLYP-D3(BJ) against ωB97M-V": {"on_each_member's_sign": {"agree": 15, "disagree": 0}, "on_each_pair's_order": {"agree": 95, "disagree": 0, "too_close_to_tell": 10}, "mean_difference": 0.0133, "mean_absolute_difference_as_percent_of_the_mean_size": 1.3, "mean_absolute_difference_in_changes_between_members_as_percent_of_their_mean_size": 3.6}, "CCSD(T) against ωB97M-V": {"on_each_member's_sign": {"agree": 15, "disagree": 0}, "on_each_pair's_order": {"agree": 95, "disagree": 0, "too_close_to_tell": 10}, "mean_difference": -0.0193, "mean_absolute_difference_as_percent_of_the_mean_size": 1.7, "mean_absolute_difference_in_changes_between_members_as_percent_of_their_mean_size": 3.0}}}]}